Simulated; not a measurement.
{"formula": "BaTiSi3O9", "space_group": "P-6c2", "property": "relaxed structure and ground state", "method": {"name": "rVV10", "program": "VASP 6.6.1", "in_general": "The crystal is relaxed with density functional theory in VASP, a plane-wave PAW code, using rVV10, a nonlocal van der Waals functional, with spin. DFT starts from a learned potential's guess (PET-MAD or PET-OMat) where that lies near the starting structure, and from the starting structure too where the guess goes far. A few collinear magnetic orders are tried wherever a moment survives, and the relaxation keeps the starting symmetry unless such an order lowers it. All this is at 0 K, for perfectly ordered crystals, without zero-point energy, spin–orbit coupling or a Hubbard U. VASP gives the energies, forces and stresses, and our own optimiser moves the atoms and the cell, with the stress corrected for the finite cutoff."}, "values": {"volume_Å3_per_atom": 13.72, "density_g_per_cm3": 3.57, "formation_energy_eV_per_atom": -3.076, "band_gap_eV": 3.1, "least_direct_gap_eV": 3.14, "magnetic_order": "none"}, "structure": {"cell": {"a": 6.701, "c": 9.88}, "sites": [["Ba", "2a", 0, 0, 0], ["Ti", "2c", "1/3", "2/3", 0], ["Si", "6k", 0.4467, 0.0443, 0.25], ["O", "6k", 0.4105, 0.273, 0.25], ["O", "12l", 0.0967, 0.4188, 0.1127]], "relaxed_in": "rVV10", "starting_structure": "a measured one from the Crystallography Open Database", "before_relaxation": {"space_group": "P-6c2", "cell": {"a": 6.641, "c": 9.759}, "sites": [["Ba", "2a", 0, 0, 0], ["Ti", "2c", "1/3", "2/3", 0], ["Si", "6k", 0.4484, 0.0439, 0.25], ["O", "6k", 0.4132, 0.2726, 0.25], ["O", "12l", 0.0969, 0.4213, 0.1128]]}}, "measured": ["Measured at an unlisted temperature: a = 6.641 Å and c = 9.759 Å (Fischer, Zeitschrift für Kristallographie 129, 222, 1969; COD 9008168). The relaxed volume is 3.1% larger. In the measured cell, the relaxed fractional coordinates put every atom within 0.02 Å of its measured place."], "notes_on_the_results": {"notes": ["Relaxed BaTiSi₃O₉: space group P-6c2, 28 atoms in the primitive cell, 13.72 Å³ per atom, 3.57 g/cm³", "Neighbours: Ba has 12 O (6 at 2.78 and 6 at 3.46 Å). Ti has 6 O at 1.97 Å [TiO₆ octahedron]. Si has 4 O (2 at 1.62, 1 at 1.66 and 1 at 1.67 Å) [SiO₄ tetrahedron, angles 105 to 113°]. O1 has 2 Si at 1.66 and 1.67 Å (132° apart) and 2 Ba at 3.46 Å. O2 has 1 Si at 1.62 Å, 1 Ti at 1.97 Å (Si–O–Ti 136°) and 1 Ba at 2.78 Å. The shortest Si–Si distance is 3.03 Å, Ti–Si 3.34 Å, Ba–Si 3.78 Å and Ba–Ti 3.87 Å.", "Formation energy: −3.076 eV per atom, from bcc Ba (space group Im-3m), hcp Ti (space group P6_3/mmc), Si (space group Fd-3m) and O₂ molecules.", "Magnetism: no moments survive from a start with parallel spins.", "Band gap (rVV10): 3.10 eV, indirect, from K to Γ. The least direct gap is 3.14 eV, at M."]}, "run_times": {"this_calculation": ["VASP, rVV10 single point, 2 runs (28 atoms): 1.9 min (75 k-points) and 2.3 min (18 k-points, spin-polarised, light settings) on 32 vCPUs (AMD EPYC).", "The learned potential PET-OMat, finite-difference Hessian to precondition DFT's relaxation (28 atoms): 11 s on 4 vCPUs (AMD EPYC).", "VASP, rVV10 relaxation (28 atoms, 18 k-points, 3 steps): 3.5 min on 32 vCPUs (AMD EPYC).", "VASP, rVV10 single point with band energies (28 atoms, 48 k-points, bands at 46 k-points): 3.4 min on 32 vCPUs (AMD EPYC).", "Together these used 5.9 vCPU-hours."]}}